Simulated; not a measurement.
{"formula": "Sc2Pt4ZnSi3", "space_group": "P-4m2", "property": "relaxed structure and formation energy", "method": {"name": "r²SCAN", "program": "dft", "known_error": "On alloys and other crystals with few anions or none in our tests, it missed measured formation enthalpies by 0.05 eV per atom and volumes by 1.5% on average. Its competing phases and elements may have used any of our builds. Put on one zero, their energies agreed within 0.13 meV per atom in nine of ten, but about one magnetic run in fifty ended in another state."}, "notes": ["A learned potential took the relaxation's first steps, and DFT finished it. No distortion of lower symmetry was looked for, except any that an order of spins or orbitals brings, so the crystal may be unstable against one.", "The values with spin–orbit coupling rest on a further run, with no atom moved. All the others leave it out.", "The hull is built from a list of measured and predicted phases of these elements, in the same method. Most of those were relaxed by a learned potential and then loosely by DFT, which in a few left the potential's cell as it was.", "In our tests the cohesive energies of 22 transition metals missed by 0.4 eV per atom on average, and a compound carries its elements' errors in proportion.", "The states at the Fermi level are averaged over about 0.1 eV.", "A label such as Pt1 counts that element's sites, in the structure's order.", "The formation energy is relative to hcp Sc (ferromagnetic in r²SCAN, unlike the real metal; the moments lower that metal by about 40 meV per Sc atom), fcc Pt, hcp Zn and diamond Si.", "Our list of phases has no other structure of this formula, so none was compared."], "values": {"formation_energy_eV_per_atom": -0.976, "energy_above_hull_meV_per_atom": 90, "cohesive_energy_eV_per_atom": 5.6, "band_gap_eV": 0.0, "states_at_fermi_level_per_eV_per_atom": 0.58, "unenhanced_sommerfeld_coefficient_mJ_per_K2_per_mol_of_atoms": 1.36, "density_g_per_cm3": 10.34, "volume_Å3_per_atom": 16.39, "magnetic_order": "none", "formation_energy_with_spin_orbit_eV_per_atom": -0.966, "band_gap_with_spin_orbit_eV": 0.0, "states_at_fermi_level_with_spin_orbit_per_eV_per_atom": 0.56, "dimensions_of_bonding": 3, "is_polar": false, "nearest_neighbours_Å": {"Pt–Si": 2.28, "Pt–Zn": 2.49, "Sc–Pt": 3.01}, "neighbours": {"Sc": "8 Pt (4 at 3.01 and 4 at 3.28 Å), 6 Si (4 at 3.04 and 2 at 3.27 Å) and 2 Zn at 3.27 Å", "Pt1 and Pt2": "4 Si at 2.45 Å, 4 Pt at 2.80 Å and 4 Sc at 3.28 Å [distorted cuboctahedron]", "Pt3": "3 Si (1 at 2.28 and 2 at 2.49 Å), 2 Zn at 2.49 Å and 4 Sc at 3.01 Å", "Zn": "4 Pt at 2.49 Å, 4 Si at 2.80 Å and 4 Sc at 3.27 Å [distorted cuboctahedron]", "Si1": "4 Pt at 2.49 Å, 4 Zn at 2.80 Å and 4 Sc at 3.27 Å [distorted cuboctahedron]", "Si2": "5 Pt (1 at 2.28 and 4 at 2.45 Å) and 4 Sc at 3.04 Å"}, "shortest_distances_of_other_pairs_Å": {"Sc–Sc": 3.96, "Zn–Zn": 3.96, "Si–Si": 3.96}, "lowest_mixture_of_other_formulas": [{"formula": "Sc5Pt9Si7", "space_group": "P-6", "share_of_atoms": 0.787, "formation_energy_eV_per_atom": -1.187, "structure_is_from": "the Materials Project"}, {"formula": "PtZn3", "space_group": "I4/mmm", "share_of_atoms": 0.1, "formation_energy_eV_per_atom": -0.441, "structure_is_from": "the Materials Project"}, {"formula": "PtZnSi", "space_group": "Pnma", "share_of_atoms": 0.075, "formation_energy_eV_per_atom": -0.523, "structure_is_by_analogy": true}, {"formula": "ScPtSi", "space_group": "Pnma", "share_of_atoms": 0.037, "formation_energy_eV_per_atom": -1.272, "structure_is_from": "the Materials Project"}], "energy_above_that_mixture_meV_per_atom": 90}, "structure": {"cell": {"a": 3.963, "c": 10.434}, "sites": [["Sc", "2g", 0, 0.5, 0.2508], ["Pt", "1a", 0, 0, 0], ["Pt", "1b", 0.5, 0.5, 0], ["Pt", "2g", 0, 0.5, 0.6441], ["Zn", "1c", 0.5, 0.5, 0.5], ["Si", "1d", 0, 0, 0.5], ["Si", "2g", 0, 0.5, 0.8622]], "relaxed_in": "r²SCAN", "before_relaxation": {"source": "a calculated one from the Alexandria database", "space_group": "P-4m2", "cell": {"a": 4.026, "c": 10.353}, "sites": [["Sc", "2g", 0, 0.5, 0.2535], ["Pt", "1a", 0, 0, 0], ["Pt", "1b", 0.5, 0.5, 0], ["Pt", "2g", 0, 0.5, 0.6433], ["Zn", "1c", 0.5, 0.5, 0.5], ["Si", "1d", 0, 0, 0.5], ["Si", "2g", 0, 0.5, 0.8642]]}}, "notes_on_the_results": {"notes": ["No lower state came from starting with parallel or opposed spins."]}, "run_times": {"relaxation_and_ground_state": ["The learned potential PET-MAD, first guess at the structure, which DFT may not use (10 atoms): 7 s on 4 vCPUs (AMD EPYC).", "r²SCAN single point, 10 runs: from 10 s (10 atoms, 196 k-points, light settings) to 56 s (20 atoms, 98 k-points, spin-polarised, light settings) on 4 vCPUs (Intel Xeon), summing to 3.5 min.", "r²SCAN single point, 2 runs (20 atoms, spin-polarised, light settings): 20 s (128 k-points) and 30 s (100 k-points) on 16 vCPUs (Intel Xeon).", "r²SCAN relaxation (10 atoms, 256 k-points, 5 steps): 10 s on 16 vCPUs (Intel Xeon).", "r²SCAN single point with band energies (10 atoms, 294 k-points, bands at 149 k-points): 11 s on 16 vCPUs (Intel Xeon).", "r²SCAN single point with density of states (10 atoms, 150 k-points, 1,200-point k-mesh for the density of states): 21 s on 4 vCPUs (Intel Xeon).", "r²SCAN+SOC single point with density of states (10 atoms, 150 k-points, 1,200-point k-mesh for the density of states): 25 s on 16 vCPUs (Intel Xeon).", "Together these used 42 vCPU-minutes."]}}